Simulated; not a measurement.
{"molecule": "BMe2(OtBu)", "what": "The cross section and rate for the ionisation of (tert-butoxy)dimethylborane by electrons, with its polarisability, in the gas", "formula": "C6H15BO", "ligands": {"Me": "methyl", "OtBu": "tert-butoxo"}, "about": "Each species is calculated as one molecule in vacuum, in its lowest form found. Molecules are chosen to fill series, and some have never been made.", "series": ["The ions of MMe2(OtBu), in the gas", "The ions of B(OtBu)X2, in the gas", "The ions of BMe2X, in the gas"], "method": {"structure": "The lowest form found of the neutral, a singlet, from starts that the learned potential OrbMol-v2 proposed. It was relaxed in ωB97X-D3(BJ), in PySCF.", "cross_section": "The binary-encounter-Bethe (BEB) model of Kim and Rudd (Phys. Rev. A 50, 3954), a formula with no fitted constant, on the binding and kinetic energies of Hartree–Fock orbitals from PySCF 2.15.1. Those are in def2-TZVP. The level with the largest share (97%) of the orbital that ωB97X-D3(BJ)'s ion lacks is moved to ωB97M-V's vertical ionisation energy, as is any that lies above that, and the others keep Hartree–Fock's energies, which are often too deep. The rates depend strongly on those levels, so they're rougher than the peak. It's the total over all the ions that a collision gives, but leaves out excitation followed by autoionisation. Orbitals of like energies are listed together.", "on_G₀W₀'s_levels": "The same sum, on ωB97X-D3(BJ)'s orbitals in that basis, with their binding energies from PySCF's G₀W₀ (density-fitted, by analytic continuation), and with no level moved. Each estimates a band of the photoelectron spectrum, without spin–orbit coupling, though beyond about 20 eV a real band often breaks up into satellites. Levels that DFT puts deeper than 40 eV only keep DFT's energies, and are marked so. A level's make-up is Löwdin's, in the free atoms' orbitals.", "dipole_and_polarisability": "ωB97M-V without its VV10 term, in PySCF, with all electrons in x2c-TZVPPall and diffuse functions. The polarisability is the electronic part alone, from the dipole in small static fields."}, "checks_against_measurements": ["On 13 measured peak cross sections of main-group molecules (etchants, CO2 and halides of Si, Ga, Ge and Sn), BEB on Hartree–Fock's levels is off by a mean of 1.54 Å² (20.6%), and it misses the limits that were set beforehand (20% in values, 50% in their differences, and 85% of those with the right sign). Its mean signed error is -9.8%, and its largest is 3.71 Å². Its differences between related molecules are 38% off, and 10 of the 11 that are clearly not zero have the right sign. On those 13, BEB on G₀W₀'s levels is off by 22.7%, and misses the limits too. On 7 more (alcohols, oxides of nitrogen and C2H2), which are too few to judge, the two are off by 12.5% and 20.6%, or 16.1% and 19.5% with a rough value for SiMe4.", "The rates, and the cross sections away from the peak, aren't checked.", "On 240 measured photoelectron bands up to 20 eV, of 50 small closed-shell molecules with no metal (matched in order), G₀W₀ is off by a mean of 0.24 eV (1.6%) and at most 1.0 eV, which passes the limit of 3% that was set beforehand. On 58 measured first bands of closed shells, many with heavy atoms, G₀W₀ is off by a mean of 0.15 eV (1.3%) and at most 0.5 eV, which passes the limit of 3% that was set beforehand. Radicals' aren't checked.", "On 16 measured polarisabilities (of hydrides, halides, three metallocenes and OsO4), ωB97M-V is off by a mean of 0.31 Å³ (3.6%), which passes the limit of 6% that was set beforehand, as do its trends. It had no case like this one, so this counts as unchecked."], "vertical_ionisation_energy_eV": {"ωB97M-V": 9.88, "PBE0-D3(BJ)": 9.58, "r²SCAN-D4": 9.31, "B2GP-PLYP-D3(BJ)": 9.89, "CCSD(T)": 10.05}, "Hartree–Fock_orbitals_[binding_eV,kinetic_eV,electrons]": [[11.3, 43.7, 2, "moved to the ionisation energy"], [12.1, 46.7, 2], [12.3, 38.5, 2], [13.7, 34.5, 4], [14.0, 33.6, 2], [14.1, 28.3, 4], [14.3, 28.9, 2], [14.7, 26.0, 2], [15.0, 31.4, 2], [15.4, 27.9, 4], [16.1, 29.6, 2], [17.1, 32.6, 4], [18.3, 39.2, 2], [21.5, 44.4, 2], [24.8, 34.1, 2], [25.5, 34.8, 4], [26.0, 33.1, 2], [29.2, 40.0, 2], [36.9, 69.0, 2], [206.8, 296.6, 2], [305.3, 435.9, 12], [559.1, 794.3, 2]], "BEB_cross_section_Å²": {"10 eV": 0.0129, "12 eV": 0.242, "15 eV": 1.34, "20 eV": 5.51, "30 eV": 12.0, "50 eV": 17.7, "70 eV": 19.1, "100 eV": 18.8, "200 eV": 15.1, "500 eV": 8.93, "1000 eV": 5.43}, "its_peak": {"eV": 78, "Å²": 19.2}, "BEB_rate_coefficient_for_Maxwellian_electrons_m³_per_s": {"kT = 2 eV": {"value": 2.3e-16, "with_the_methods'_highest_and_lowest_ionisation_energies": [2.2e-16, 2.8e-16]}, "kT = 3 eV": {"value": 2.4e-15, "with_the_methods'_highest_and_lowest_ionisation_energies": [2.3e-15, 2.6e-15]}, "kT = 5 eV": {"value": 1.9e-14, "with_the_methods'_highest_and_lowest_ionisation_energies": [1.9e-14, 2e-14]}, "kT = 10 eV": {"value": 1.2e-13, "with_the_methods'_highest_and_lowest_ionisation_energies": [1.2e-13, 1.2e-13]}}, "on_G₀W₀'s_levels": {"G₀W₀_levels_[binding_eV,kinetic_eV,electrons,make-up]": [[10.2, 48.4, 2, "47% C 2p, 32% O 2p"], [11.0, 50.5, 2, "46% O 2p, 37% C 2p"], [11.5, 39.4, 2, "62% C 2p"], [12.9, 35.5, 6, "52% C 2p, 30% H 1s"], [13.4, 28.7, 6, "58% C 2p, 37% H 1s"], [13.9, 26.7, 2, "59% C 2p, 36% H 1s"], [14.1, 31.7, 2, "54% C 2p, 29% H 1s"], [14.5, 28.0, 4, "55% C 2p, 30% H 1s"], [14.9, 30.8, 2, "54% C 2p, 23% H 1s"], [15.7, 31.1, 4, "58% C 2p, 22% H 1s"], [16.7, 37.1, 2, "52% C 2p"], [19.4, 45.9, 2, "33% O 2p, 20% C 2s"], [21.9, 35.0, 2, "49% C 2s, 34% H 1s"], [22.7, 35.0, 6, "47% C 2s, 32% H 1s"], [25.3, 41.7, 2, "54% C 2s"], [31.2, 68.8, 2, "60% O 2s"], [186.4, 296.1, 2, "99% B 1s", "DFT's"], [279.4, 435.5, 12, "99% C 1s", "DFT's"], [522.8, 793.7, 2, "100% O 1s", "DFT's"]], "BEB_cross_section_Å²": {"12 eV": 0.294, "15 eV": 2.04, "20 eV": 6.95, "30 eV": 14.2, "50 eV": 20.2, "70 eV": 21.5, "100 eV": 21.0, "200 eV": 16.7, "500 eV": 9.77, "1000 eV": 5.92}, "its_peak": {"eV": 75, "Å²": 21.5}, "BEB_rate_coefficient_for_Maxwellian_electrons_m³_per_s": {"kT = 2 eV": 3e-16, "kT = 3 eV": 3.1e-15, "kT = 5 eV": 2.4e-14, "kT = 10 eV": 1.4e-13}, "agreement": "Its first level, at 10.25 eV, is 4% above ωB97M-V's vertical ionisation energy. Its peak is 12% above that on Hartree–Fock's levels, and its rate at kT = 3 eV is 30% above theirs."}, "in_ωB97M-V": {"dipole_moment_D": 1.49, "mean_polarisability_Å³": 14.1}, "atoms_in_ωB97X-D3(BJ)_Å": "B 0.000 0.000 0.000; C -1.108 0.486 -1.028; H -1.369 -0.205 -1.840; H -0.749 1.419 -1.500; H -2.033 0.757 -0.494; C 0.005 0.620 1.456; H -0.844 0.204 2.029; H -0.154 1.711 1.437; H 0.927 0.402 2.016; C 0.171 -2.700 -1.666; C 1.278 -1.670 -1.431; C 1.472 -0.749 -2.638; C 2.593 -2.385 -1.111; O 0.988 -0.904 -0.244; H 0.435 -3.357 -2.510; H 0.042 -3.325 -0.769; H -0.790 -2.221 -1.896; H 0.538 -0.255 -2.936; H 1.838 -1.331 -3.498; H 2.219 0.025 -2.404; H 2.907 -3.022 -1.953; H 3.386 -1.650 -0.910; H 2.474 -3.015 -0.217", "run_times": ["ωB97X-D3(BJ) relaxations of a neutral species, with its vibrations, and its single points in four functionals and with spin–orbit coupling, and its ions at that structure, its Hartree–Fock orbitals and its dipole in small fields, in PySCF (23 atoms): 1,030 s on 8 vCPUs (AMD EPYC).", "ωB97X-D3(BJ) single points of a neutral and its cation, with the neutral's Hartree–Fock orbitals and G0W0 levels, in PySCF (23 atoms): 118 s on 8 vCPUs (AMD EPYC)."]}